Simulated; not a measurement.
{"property": "binding energies and charge levels of a defect pair", "host": "SiGe, ordered as zinc blende (the real alloy is random)", "formula": "SiGe", "space_group": "F-43m", "defect": "B on a site of Ge next to B on a site of Ge", "symbol": "B_Ge–B_Ge", "method": "The defects' values and the gaps are calculated by DFT, and not measured. The main ones are the hybrid HSE06's, with r²SCAN's beside them where those were obtained. The program is the DFT code, a plane-wave PAW code, at 420 eV, with one mean-value k-point in each supercell. In every functional the cell is held at r²SCAN's lattice, and the host's sites and the distances between them are r²SCAN's. At each charge r²SCAN relaxed many starts in the small cell (sites, bonds made or broken, spins and random moves), and the best of those in the main cell. HSE06 then relaxed the best few at the charges that might be stable, with further starts where a carrier might settle on one atom. In the main cell the lowest states' energies add r²SCAN's change from that k-point to a 2×2×2 mesh. Charged cells have Kumagai and Oba's correction (Phys. Rev. B 89, 195205), by our own code, with the static permittivity. Band edges are the perfect crystal's in the same functional, a hybrid's from a coarse mesh plus r²SCAN's change to a fine one, and they aren't shifted to the measured gap. As a check of the size, r²SCAN's lowest structures were relaxed again in the large cell. There is no spin–orbit coupling, dispersion term or vibrational energy. Each run's spin is collinear and fixed. Open shells with no net spin were tried only on dangling bonds in a covalent crystal, or where some moments had turned over by themselves. Holes on separate anions were mostly tried only with parallel spins, so their net spin is undecided.", "known_error": "Against 60 measured levels of pairs, most of them in Si and none a deep one in an oxide, this method's HSE06 missed by 0.09 eV on average and by at most 0.42, so close levels or spins may be in the wrong order, and 14 of the 60 came out metastable or at or beyond a band's edge. Against 18 measured binding energies HSE06 missed by 0.21 eV on average and by at most 0.74, nearly always binding too strongly. Other functionals' values weren't checked against measurements. Levels in wide-gap oxides and nitrides are probably less sure, since they move with the share of exact exchange. The large cell moved about 95% of r²SCAN's levels and bindings by 0.09 eV or less, though it tends to move a layered host's further. Searching 61 defects again, with three times the random moves, found a lower state in HSE06 for 5 of them, by 0.2 to 0.5 eV, and at 7 of 183 stable charges.", "definitions": "The two parts are nearest neighbours of their kinds of site, and an interstitial lies beside its partner or on an atom beside it. A binding energy is the separate parts' energy less the pair's, so it's positive where they attract. At a fixed charge the parts share it in the cheapest way that their counted states allow, which may leave a hole (h⁺) or an electron (e⁻) to the crystal. At a given Fermi level each has its own stable charge, and electrons come and go at that level. A neutral defect is the lowest of its neutral state and its charged ones with their carriers given to the crystal, at the band's edge or self-trapped. Each charge has the lowest sites, shape and spin that were found for it, so a level may join states on unlike sites. Levels are thermodynamic. Stable charges, structures and unlabelled values are HSE06's. A level at or just beyond an edge is of a localised state, and may lie inside the real gap, above all where HSE06's is too narrow. Another functional's values are for the same charges, from its own valence band, and may lie outside its own gap. They're left out where no such state was obtained in it, or its lowest isn't counted. A state isn't counted if a carrier has over 30% of its weight spread on the far half of the atoms, so shallow, hydrogen-like levels are missing, and such a donor or acceptor shows as charged across the gap. Nor is one in which the host breaks down at an extreme charge, by joining its anions with more holes than the parts bring or by further atoms leaving their sites, though most that have a milder charge's shape do count, as do most pairs with v_O at +2. Such states weren't searched in full. A state's energy is its cell's less the perfect cell's, with its electrons exchanged at the valence band's top and no reservoir for its atoms. Its nearest atoms are in Å from its middle. An atom's moment is the spin in its share of the cell, which can be a neighbour's dangling bond's. A small v is a vacancy.", "notes_with_values_in_HSE06_unless_they_name_another_method": [], "band_gap_eV": {"HSE06": 1.1, "r2SCAN": 0.77}, "binding_energies": {"at_fixed_charge": [{"reaction": "B_Ge(-1) + B_Ge(-1) → B_Ge–B_Ge(-2)", "binding_eV": {"HSE06": -0.45, "r2SCAN": -0.43, "r2SCAN_in_the_large_cell": -0.42}}], "by_fermi_level_in_HSE06": [{"fermi_level": "the valence band's top", "reaction": "B_Ge(-1) + B_Ge(-1) → B_Ge–B_Ge(-2)", "binding_eV": {"HSE06": -0.45}}, {"fermi_level": "mid-gap", "reaction": "B_Ge(-1) + B_Ge(-1) → B_Ge–B_Ge(-2)", "binding_eV": {"HSE06": -0.45}}, {"fermi_level": "the conduction band's bottom", "reaction": "B_Ge(-1) + B_Ge(-1) → B_Ge–B_Ge(-2)", "binding_eV": {"HSE06": -0.45}}], "between_neutral_defects_in_HSE06": {"binding_eV": {"HSE06": -0.45}, "with_their_carriers_in_the_crystal": ["B_Ge–B_Ge(-2)", "B_Ge(-1)"]}, "further_apart_in_r2SCAN": {"charge": -2, "about": "Some pairings beyond nearest neighbours, on the nearest pair's kinds of site, each relaxed once at its spin, with no search. A negative energy means that it's bound more strongly.", "pairings": [{"sites_apart_Å": 5.55, "energy_above_the_nearest_pair_eV": {"r2SCAN": -0.21}}]}}, "stable_charges_in_HSE06": [-2], "charge_transition_levels": [], "parts_alone": {"B_Ge": {"stable_charges_in_HSE06": [-1], "charge_transition_levels": []}}, "states": [{"method": "HSE06, with r²SCAN's change to the finer mesh in its energy", "charge": -2, "stable_for_fermi_levels_eV": [0.0, 1.1], "net_spin_μB": 0, "structure": "One B lies on a 4-fold site of Ge, with 4 Si at 2.08 to 2.13 Å. One B lies on a 4-fold site of Ge, with 4 Si at 2.08 to 2.13 Å. Those two atoms are 3.73 Å apart.", "energy_eV": {"HSE06": 8282.121}, "of_which_Kumagai_Oba_correction_eV": 0.512, "nearest_atoms": ["B 1.32 1.32 0.00", "B -1.32 -1.32 0.00", "Si -0.18 -2.56 -1.21", "Si 2.56 0.17 -1.21", "Si -2.57 -0.17 -1.21", "Si 0.17 2.57 -1.21", "Si 2.54 2.55 1.20", "Si -2.55 -2.54 1.20", "Si -0.01 0.00 1.04"]}], "search": {"charges_tried": [-4, -3, -2, -1, 0], "r2SCAN_relaxations_in_the_small_cell": 217, "r2SCAN_relaxations_in_the_main_cell": 6, "HSE06_relaxations": 1}, "host_crystal": {"lattice": "relaxed in r²SCAN", "primitive_cell_Å": ["2.7725 -2.7725 0.0000", "-2.7725 0.0000 -2.7724", "2.7725 2.7725 0.0000"], "atoms_Å": ["Ge 2.7725 2.7725 0.0000", "Si 1.3863 -1.3863 -1.3862"], "static_permittivity_in_r2SCAN_xx_yy_zz": [13.0, 13.0, 13.0], "supercells": {"small": {"atoms": 64, "nearest_image_Å": 11.1}, "main": {"atoms": 216, "nearest_image_Å": 16.6, "matrix": [[3, 6, 3], [3, 0, 3], [3, 0, -3]], "k_point": [0.23, -0.23, -0.25]}, "large": {"atoms": 512, "nearest_image_Å": 22.2}}}, "run_times": ["search of many r²SCAN relaxations, four at a time, in the small cell, 7 runs (64 atoms): 462 to 1,528 s each on 16 vCPUs (AMD EPYC).", "r²SCAN relaxation, in the main cell, 8 runs: 5 to 7 s each on one H100.", "HSE06 band edges, in the primitive cell (2 atoms): 12 s on 32 vCPUs (AMD EPYC).", "r²SCAN band edges, in the primitive cell, 2 runs (2 atoms): 7 to 19 s each on 32 vCPUs (AMD EPYC).", "HSE06 relaxation, in the main cell, 2 runs: 10 to 12 s each on one H100.", "r²SCAN single point, in the main cell on 2×2×2 k-points, 4 runs: 7 to 8 s each on one H100.", "r²SCAN single point, in the main cell: 4 s on one H100.", "r²SCAN relaxation, in the large cell, 2 runs: 13 to 14 s each on one H100."]}